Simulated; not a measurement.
{"formula": "Ba2WO5", "space_group": "Pnma", "property": "quasiparticle band gap", "method": {"name": "G₀W₀ from r²SCAN, without phonons or spin–orbit coupling, but for the values that name the coupling", "program": "dft", "known_error": "In our tests on 47 oxides of early transition metals, G₀W₀ from r²SCAN was nearly always too wide: by 0.3 eV on average against ten band gaps, and by 1.2 against 37 edges of absorption. With Ti, V or Cr that is probably partly because our basis is incomplete."}, "notes": ["For the gap with spin–orbit coupling, each band edge is moved as the coupling moves it in r²SCAN.", "Excitons absorb light below this gap: by some tens of meV in a covalent semiconductor, by up to several tenths of an eV in an oxide, and by 1 to 4 eV where molecular ions or separate groups, such as NO₂⁻ or VO₄³⁻, hold them.", "The DFT code gives the quasiparticle levels, and our own scripts extrapolate them in plane waves and k-points and interpolate them onto a denser mesh of k-points.", "Coordinates of k are in the reciprocal axes of the conventional cell."], "structure": {"cell": {"a": 7.422, "b": 5.736, "c": 11.533}, "sites": [["Ba", "4c", 0.0218, 0.25, 0.2144], ["Ba", "4c", 0.3229, 0.25, 0.9157], ["W", "4c", 0.322, 0.25, 0.5657], ["O", "4a", 0, 0, 0], ["O", "4c", 0.225, 0.25, 0.4092], ["O", "4c", 0.4734, 0.25, 0.6947], ["O", "8d", 0.1768, 0.0104, 0.6143]], "relaxed_in": "r²SCAN", "starting_structure": "a calculated one from the Materials Project"}, "values": {"band_gap_eV": 4.71, "gap_type": "indirect, but nearly direct", "valence_top_at": "near k = (0, 0.39, 0)", "conduction_bottom_at": "zone-boundary point k = (0.5, 0, 0.5)", "least_direct_gap_eV": 4.75, "least_direct_gap_at": "zone-boundary point k = (0.5, 0, 0.5)", "numerical_error_eV": 0.07, "quasiparticle_weight_at_valence_top": 0.75, "quasiparticle_weight_at_conduction_bottom": 0.8, "gap_between_the_same_states_in_r²SCAN_eV": 3.25, "gap_between_the_same_states_with_bare_exchange_eV": 13.0, "band_gap_with_spin_orbit_eV": 4.68, "least_direct_gap_with_spin_orbit_eV": 4.72}, "measured": ["Measured: band gap 3.9 eV (powder, UV-vis diffuse reflectance)."], "ground_state": {"method": "r²SCAN", "program": "dft", "energy_above_hull_meV_per_atom": 0, "band_gap_eV": 3.25, "band_gap_with_spin_orbit_eV": 3.23, "magnetic_order": "none"}, "notes_on_the_results": {"notes": ["Other k-points, in another valley or along a flat band, lie so near an edge in energy that whether the gap is direct is too close to tell. Taken at face value, the valence band is 0.02 eV lower at the zone-boundary point k = (0, 0.5, 0.5) than at a point near k = (0, 0.39, 0), and the conduction band is 0.02 eV higher at the zone-boundary point k = (0.5, 0, 0) than at the zone-boundary point k = (0.5, 0, 0.5).", "On 16 k-points, with the screening and the empty bands cut off at 100 eV, G₀W₀'s gap is an unconverged 4.56 eV. Extrapolating the mesh, from 6 and 16 points, changes that by 0.00 eV. Extrapolating the basis, by runs with harder PAW files and cutoffs of up to 260 eV on a coarser mesh, and by a remainder that is fitted to higher cutoffs in small cells, changes it by +0.15 eV. An edge lies between the mesh's points, where the correction is interpolated. The numerical error is about ±0.07 eV, mostly from the basis."]}, "run_times": {"this_property": ["G₀W₀@r²SCAN quasiparticle energies with their ground state, 3 runs (32 atoms): from 33 s (6 k-points, 1,243 bands, 100 eV screening cutoff) to 2.1 min (16 k-points, 1,243 bands, 100 eV screening cutoff) on 16 vCPUs (AMD EPYC), summing to 4.0 min.", "G₀W₀@r²SCAN quasiparticle energies with their ground state, 2 runs (32 atoms, 2 k-points): 58 s (1,243 bands, 100 eV screening cutoff) and 1.8 min (1,356 bands, 105 eV screening cutoff) on 4 vCPUs (AMD EPYC).", "G₀W₀@r²SCAN quasiparticle energies with their ground state (32 atoms, 2 k-points, 4,830 bands, 260 eV screening cutoff): 4.5 min on 60 vCPUs (Intel Xeon).", "r²SCAN single point with band energies, 2 runs (32 atoms, 16 k-points): 17 s (bands at 3 k-points) and 17 s (bands at 2 k-points) on 4 vCPUs (AMD EPYC).", "r²SCAN+SOC single point with band energies (32 atoms, 16 k-points, with a search for the band edges over many further k-points): 51 s on 16 vCPUs (AMD EPYC).", "Together these used 6.0 vCPU-hours."]}}